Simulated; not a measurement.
{"material": "amorphous SiO₂/largely crystalline HfO₂ with an oxide layer of 75% In and 25% V", "family": "dipole layers between amorphous silica and largely crystalline hafnia", "design": {"dopant": "In", "codopant": "V", "share": 25}, "added_cations_1e14_per_cm2": {"In": 5.44, "V": 1.81}, "method": "Learned potentials made this structure. NEP89 quenched the two films, and PET-MAD relaxed them, and then, with every mass set to 25 u, melted the middle of the stack at 5000 K, held it at 3200 K for 4.5 ps, cooled it to 1400 K in 9 ps and then to 100 K, and relaxed it. r²SCAN at 500 eV (PAW, Γ point, dipole correction) then relaxed it for up to 12 steps, towards 0.12 eV/Å. Atoms tagged 0 stayed where the potentials put them, and those tagged 2 moved as one body. The undoped stacks' and crystalline oxides' values were calculated beforehand in the DFT code, with the same PAW files. A threshold shift is the vacuum step of a blank, which is the same stack with a layer of HfO₂, less this stack's.", "check_against_measurements": "This method missed its check: for six elements, differences between mean shifts were 0.32 V off, where 0.25 was allowed and predicting no change gives 0.44. That supports a large change's direction, and not its size. The other quantities are unchecked. No measured shift was compared for In. No measured shift was compared for V.", "limits": "There is no silicon channel, gate metal or fixed charge, and the layer was put at the interface by hand. The potentials have no explicit long-range electrostatics. PET-MAD's energies favour large dipoles more than r²SCAN's do, so it probably exaggerates differences between layers. The slab's free faces can set its gap. The melt's height is fixed by an assumed volume for each oxide, which the added thickness mostly repeats.", "note": "This is one small glass. Its step scatters from glass to glass by 0.6 to 1.2 V, depending on the layer, so only the mean of many is a prediction. A state's shares are as the DFT code divides it among the atoms, and another division would give other shares.", "zero_of_the_shifts": "The blank only adds HfO₂ to HfO₂, which should shift nothing, yet its vacuum step lies 0.26 ± 0.05 V from that of the stack with no layer, for an unknown cause. So the zero of these shifts is unsure by about that much, and those from the blank were mostly more negative than the measured ones. This layer's mean shift is negative from the blank and positive from the stack with no layer, so the calculation doesn't show which way it moves a threshold.", "threshold_shift_of_all_cells_V": {"mean": -0.093, "standard_error": 0.066, "cells": 123, "mean_from_the_stack_with_no_layer": 0.174}, "r2SCAN": {"vacuum_step_hafnia_less_silica_eV": -1.056, "slab_gap_eV": 2.005, "highest_filled_state_shares": {"Si": 0.0, "O": 0.95, "Hf": 0.0, "In": 0.04, "V": 0.01}, "lowest_empty_state_shares": {"Si": 0.0, "O": 0.26, "Hf": 0.01, "In": 0.04, "V": 0.69}, "threshold_shift_V": -0.348, "largest_force_left_eV_per_angstrom": 0.049, "dopants": {"In": {"effective_coordination_number": 4.61, "oxygen_bond_angstrom": 2.117, "share_of_its_oxygens_on_Si": 0.33, "share_of_its_oxygens_on_Hf": 0.52}, "V": {"effective_coordination_number": 3.9, "oxygen_bond_angstrom": 1.728, "share_of_its_oxygens_on_Si": 0.0, "share_of_its_oxygens_on_Hf": 0.5}}, "Si_O_Si_bridges": 44, "oxygens_on_one_Si": 8, "O_O_bonds": 0}, "structure_from_the_learned_potentials": {"cell_angstrom": [10.5, 10.5, 29.0], "elements": "Si O Si O O Si Si O Si O O O O Si O Si O O O O Si O Si O O Si Si Si O O O O Si O O Si O O O Si O O O Si O Si O O O O O O O Si Si O O O O O O O Si Si Si O Si O O Si O O O Hf O O O Hf Hf O Hf O O O O O O O O O O Hf O O O Hf O O O Hf O O O O O Hf O O O Hf O Hf O Hf Hf O Hf O O O O O Hf Hf O Hf Hf O O O Hf O Hf Hf O O Hf O O O Hf O Hf Hf In In In In O V V O O O O In O O O O O O O In O O", "tags": "0000110001101111111110100001111010101101010011010100110011100000000011001221112122121221222111111121221122212212212212111222111122122112212221111111111111111111111111", "positions_angstrom": [[4.75, 7.036, 8.517], [2.42, 5.132, 5.772], [0.911, 1.338, 6.036], [9.968, 1.146, 5.267], [7.252, 2.766, 11.76], [7.307, 5.623, 9.173], [4.015, 5.354, 6.149], [6.361, 6.863, 8.728], [9.177, 10.267, 5.7], [10.119, 7.612, 9.539], [0.916, 8.383, 14.046], [8.077, 5.046, 7.87], [0.498, 2.479, 15.42], [4.189, 0.77, 10.858], [6.423, 4.51, 9.943], [0.658, 8.278, 12.432], [2.539, 4.012, 12.952], [10.19, 7.001, 12.033], [4.505, 0.887, 9.279], [1.941, 8.895, 9.385], [1.644, 4.852, 9.232], [4.184, 5.686, 7.758], [2.979, 8.483, 10.565], [8.884, 2.545, 7.982], [4.571, 6.675, 5.361], [6.017, 2.934, 6.124], [1.333, 4.062, 6.365], [7.049, 1.246, 11.254], [2.109, 7.832, 11.782], [7.896, 2.421, 15.068], [3.552, 9.848, 11.16], [9.097, 10.41, 7.34], [3.339, 3.586, 11.591], [2.568, 8.235, 5.38], [3.634, 9.631, 18.856], [8.727, 3.839, 7.009], [0.118, 9.697, 11.855], [7.033, 1.169, 9.626], [7.56, 3.459, 5.92], [9.87, 6.372, 10.561], [10.188, 4.301, 6.372], [5.561, 0.793, 11.766], [1.618, 2.688, 5.53], [0.97, 7.788, 8.733], [1.81, 6.387, 8.739], [9.838, 0.566, 11.394], [4.386, 8.223, 7.457], [3.232, 1.983, 11.317], [6.209, 0.022, 7.376], [9.878, 0.719, 9.766], [0.701, 8.116, 7.198], [10.209, 9.089, 5.18], [2.736, 4.347, 10.301], [1.406, 1.133, 15.205], [6.171, 10.5, 5.746], [0.667, 1.459, 7.636], [8.327, 6.072, 10.336], [7.081, 5.174, 12.574], [4.107, 7.47, 9.962], [5.818, 1.536, 5.285], [7.659, 10.104, 5.17], [1.819, 3.884, 7.887], [4.148, 8.184, 5.834], [5.887, 1.155, 8.486], [1.2, 8.951, 5.894], [4.926, 4.071, 5.732], [9.696, 1.158, 8.226], [5.078, 9.391, 5.245], [0.235, 5.026, 10.12], [6.422, 4.166, 11.537], [1.77, 10.483, 5.906], [5.759, 2.565, 7.695], [6.697, 7.713, 20.233], [4.313, 2.425, 23.405], [0.313, 9.429, 21.817], [4.09, 4.22, 16.651], [9.729, 6.05, 18.132], [5.46, 9.254, 19.707], [6.979, 7.675, 22.303], [2.08, 1.278, 13.768], [4.316, 5.924, 23.404], [3.17, 0.676, 23.827], [9.425, 1.671, 18.342], [5.612, 7.674, 23.775], [6.609, 8.338, 15.489], [0.315, 5.927, 21.817], [5.564, 9.428, 21.819], [9.552, 4.142, 19.81], [0.36, 4.175, 23.772], [8.089, 2.425, 22.014], [8.092, 5.926, 22.012], [2.938, 3.878, 18.35], [6.294, 0.642, 20.104], [5.79, 0.618, 15.786], [4.26, 7.334, 19.385], [5.622, 5.982, 19.765], [6.888, 4.197, 20.162], [1.477, 0.839, 20.088], [8.42, 4.176, 23.825], [0.487, 5.767, 19.677], [5.561, 2.426, 21.818], [3.171, 7.676, 23.826], [1.916, 5.645, 18.142], [1.506, 7.484, 19.995], [0.31, 2.424, 21.814], [9.565, 2.424, 23.402], [3.169, 4.176, 23.83], [6.728, 5.92, 18.082], [5.611, 4.174, 23.774], [9.568, 9.424, 23.405], [6.794, 2.89, 17.945], [9.564, 5.924, 23.402], [0.363, 0.676, 23.774], [8.186, 4.498, 18.37], [1.728, 4.176, 22.301], [2.841, 9.426, 22.015], [2.392, 0.562, 18.31], [5.564, 5.925, 21.817], [4.409, 4.311, 19.601], [9.304, 3.928, 16.782], [1.612, 4.067, 20.143], [8.422, 0.677, 23.829], [4.315, 9.426, 23.404], [6.978, 0.676, 22.304], [1.471, 2.511, 18.06], [0.034, 8.689, 15.97], [0.021, 5.547, 16.177], [1.273, 9.356, 17.62], [2.838, 2.426, 22.016], [2.842, 5.924, 22.015], [5.664, 2.505, 19.621], [5.611, 0.677, 23.776], [1.728, 0.675, 22.3], [2.577, 7.767, 18.214], [1.433, 7.244, 16.271], [8.09, 9.426, 22.021], [1.73, 7.675, 22.301], [3.986, 1.956, 18.624], [8.421, 7.673, 23.829], [0.362, 7.677, 23.773], [6.977, 4.175, 22.301], [8.466, 10.202, 16.364], [9.29, 1.762, 16.358], [0.194, 2.415, 19.675], [8.053, 4.39, 14.15], [0.686, 3.191, 13.355], [3.017, 7.776, 14.831], [5.784, 6.544, 16.257], [4.86, 3.958, 11.866], [6.79, 9.762, 16.349], [3.456, 4.374, 14.939], [6.656, 4.844, 15.579], [0.124, 0.16, 15.426], [4.434, 2.793, 14.58], [1.884, 4.632, 15.425], [4.076, 0.68, 14.428], [8.25, 0.325, 11.782], [4.052, 5.887, 14.465], [9.401, 7.106, 15.71], [4.01, 7.5, 16.71], [2.635, 0.816, 16.216], [10.308, 1.928, 12.078], [4.032, 9.248, 13.99], [6.001, 2.852, 16.012], [10.058, 4.765, 14.217], [6.387, 9.373, 17.94]]}, "structure_after_r2SCAN": {"cell_angstrom": [10.5, 10.5, 29.0], "elements": "Si O Si O O Si Si O Si O O O O Si O Si O O O O Si O Si O O Si Si Si O O O O Si O O Si O O O Si O O O Si O Si O O O O O O O Si Si O O O O O O O Si Si Si O Si O O Si O O O Hf O O O Hf Hf O Hf O O O O O O O O O O Hf O O O Hf O O O Hf O O O O O Hf O O O Hf O Hf O Hf Hf O Hf O O O O O Hf Hf O Hf Hf O O O Hf O Hf Hf O O Hf O O O Hf O Hf Hf In In In In O V V O O O O In O O O O O O O In O O", "tags": "0000110001101111111110100001111010101101010011010100110011100000000011001221112122121221222111111121221122212212212212111222111122122112212221111111111111111111111111", "positions_angstrom": [[4.75, 7.036, 8.517], [2.42, 5.132, 5.772], [0.911, 1.338, 6.036], [9.968, 1.146, 5.267], [7.205, 2.684, 11.79], [7.273, 5.593, 9.165], [4.015, 5.354, 6.149], [6.361, 6.863, 8.728], [9.177, 10.267, 5.7], [10.111, 7.563, 9.522], [0.84, 8.049, 13.998], [8.077, 5.046, 7.87], [0.326, 1.912, 15.351], [4.154, 0.686, 10.801], [6.393, 4.468, 9.933], [0.604, 8.097, 12.387], [2.454, 3.718, 12.906], [10.165, 6.818, 11.99], [4.503, 0.789, 9.233], [1.941, 8.897, 9.379], [1.623, 4.841, 9.217], [4.184, 5.686, 7.758], [2.954, 8.427, 10.563], [8.884, 2.545, 7.982], [4.571, 6.675, 5.361], [6.017, 2.934, 6.124], [1.333, 4.062, 6.365], [7.006, 1.165, 11.249], [2.047, 7.711, 11.7], [7.738, 1.83, 14.872], [3.523, 9.78, 11.194], [9.097, 10.41, 7.34], [3.276, 3.462, 11.531], [2.568, 8.235, 5.38], [3.422, 8.904, 18.778], [8.727, 3.839, 7.009], [0.022, 9.516, 11.844], [7.019, 1.199, 9.625], [7.56, 3.459, 5.92], [9.83, 6.29, 10.497], [10.188, 4.301, 6.372], [5.51, 0.72, 11.722], [1.618, 2.688, 5.53], [0.97, 7.788, 8.733], [1.813, 6.385, 8.759], [9.764, 0.388, 11.354], [4.386, 8.223, 7.457], [3.157, 1.882, 11.184], [6.209, 0.022, 7.376], [9.846, 0.62, 9.738], [0.701, 8.116, 7.198], [10.209, 9.089, 5.18], [2.686, 4.332, 10.31], [1.199, 0.554, 15.101], [6.171, 10.5, 5.746], [0.667, 1.459, 7.636], [8.278, 6.04, 10.331], [7.036, 5.045, 12.604], [4.102, 7.442, 9.958], [5.818, 1.536, 5.285], [7.659, 10.104, 5.17], [1.819, 3.884, 7.887], [4.148, 8.184, 5.834], [5.887, 1.155, 8.486], [1.2, 8.951, 5.894], [4.926, 4.071, 5.732], [9.696, 1.158, 8.226], [5.078, 9.391, 5.245], [0.164, 4.954, 9.998], [6.364, 4.101, 11.522], [1.77, 10.483, 5.906], [5.759, 2.565, 7.695], [6.478, 6.958, 20.093], [4.079, 1.664, 23.274], [0.079, 8.667, 21.685], [3.916, 3.58, 16.59], [9.442, 5.375, 18.09], [5.27, 8.511, 19.573], [6.745, 6.914, 22.171], [1.883, 0.764, 13.669], [4.082, 5.162, 23.272], [2.936, -0.086, 23.695], [9.168, 1.038, 18.219], [5.378, 6.912, 23.643], [6.415, 7.719, 15.317], [0.081, 5.166, 21.685], [5.329, 8.666, 21.687], [9.347, 3.414, 19.713], [0.126, 3.414, 23.64], [7.855, 1.664, 21.882], [7.857, 5.164, 21.88], [2.706, 3.156, 18.24], [6.08, -0.1, 19.969], [5.556, 0.008, 15.657], [4.031, 6.578, 19.272], [5.397, 5.236, 19.635], [6.669, 3.451, 20.028], [1.253, 0.099, 19.953], [8.185, 3.414, 23.693], [0.248, 5.038, 19.565], [5.326, 1.665, 21.686], [2.937, 6.915, 23.694], [1.57, 4.888, 17.923], [1.313, 6.724, 19.865], [0.076, 1.663, 21.682], [9.331, 1.663, 23.27], [2.935, 3.414, 23.698], [6.504, 5.186, 17.952], [5.377, 3.413, 23.643], [9.334, 8.663, 23.273], [6.582, 2.178, 17.795], [9.33, 5.163, 23.27], [0.129, -0.085, 23.642], [7.98, 3.782, 18.275], [1.494, 3.414, 22.169], [2.607, 8.665, 21.883], [2.204, -0.146, 18.201], [5.33, 5.163, 21.686], [4.18, 3.564, 19.484], [9.096, 3.301, 16.664], [1.402, 3.339, 20.003], [8.188, -0.084, 23.698], [4.081, 8.664, 23.272], [6.744, -0.086, 22.172], [1.252, 1.775, 17.941], [-0.086, 8.117, 15.877], [-0.134, 4.966, 16.172], [1.077, 8.677, 17.542], [2.604, 1.665, 21.884], [2.608, 5.163, 21.883], [5.459, 1.765, 19.47], [5.377, -0.084, 23.644], [1.494, -0.087, 22.168], [2.391, 7.076, 18.117], [1.317, 6.632, 16.106], [7.856, 8.664, 21.889], [1.496, 6.914, 22.169], [3.772, 1.246, 18.479], [8.187, 6.911, 23.697], [0.128, 6.915, 23.641], [6.743, 3.414, 22.169], [8.19, 9.649, 16.228], [9.081, 1.178, 16.224], [-0.027, 1.682, 19.551], [7.918, 3.839, 14.011], [0.669, 2.82, 13.41], [2.929, 7.228, 14.774], [5.655, 5.923, 16.13], [4.801, 3.831, 11.813], [6.558, 9.138, 16.198], [3.346, 3.816, 14.893], [6.452, 4.197, 15.407], [-0.106, -0.385, 15.377], [4.233, 2.229, 14.437], [1.748, 4.018, 15.324], [3.861, 0.107, 14.283], [8.17, 0.177, 11.73], [3.97, 5.34, 14.466], [9.26, 6.562, 15.742], [3.879, 6.887, 16.658], [2.422, 0.128, 16.083], [10.207, 1.752, 12.038], [3.881, 8.676, 13.838], [5.853, 2.208, 15.838], [9.905, 4.298, 14.216], [6.144, 8.694, 17.78]]}, "run_times": ["melt and quench of 2 cells with the learned potential PET-MAD, 64 runs (166 atoms): 2,128 to 5,548 s each on 4 vCPUs (AMD EPYC, Intel Xeon).", "r²SCAN relaxation, 127 runs (166 atoms): 118 to 1,987 s each on 16 vCPUs (AMD EPYC, Intel Xeon).", "HSE06 single point, 4 runs (166 atoms): 522 to 996 s each on 16 vCPUs (AMD EPYC, Intel Xeon)."]}